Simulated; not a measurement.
{"formula": "KNi(SO4)2", "space_group": "P-3", "property": "a calculation that gave no result", "of": {"calculation": "magnetocrystalline anisotropy", "settings": {"functional": "r2SCAN", "self-consistent": false}}, "method": {"name": "magnetocrystalline anisotropy, for the crystal as relaxed in r²SCAN+U (U = 2.4 eV on Ni)", "program": "dft"}, "notes": ["The remaining notes are on the crystal's structure and ground state.", "In our tests on oxides of divalent Mn or Ni, the gap in r²SCAN with a U was mostly too narrow, by up to 1.8 eV.", "r²SCAN+U can choose the wrong magnetic order, or give one to a crystal that really has none."], "caution": "The crystal's structure or ground state is in some doubt; see the notes after the results.", "structure": {"cell": {"a": 4.745, "c": 7.998}, "sites": [["K", "1a", 0, 0, 0], ["Ni", "1b", 0, 0, 0.5], ["S", "2d", "1/3", "2/3", 0.29], ["O", "2d", "1/3", "2/3", 0.1076], ["O", "6g", 0.0529, 0.3559, 0.3494]], "relaxed_in": "r²SCAN+U (U = 2.4 eV on Ni)", "starting_structure": "a calculated one from the Alexandria database"}, "ground_state": {"method": "r²SCAN+U", "program": "dft", "energy_above_hull_meV_per_atom": 54, "magnetic_order": "antiferromagnetic"}, "notes_on_the_results": {"notes": ["The anisotropy is not settled, since second variation couldn't be solved, and self-consistent runs alone aren't made for an order of so low a symmetry. The finest k-mesh has 54 points, with a smearing of 0.05 eV.", "The remaining notes are on the crystal's structure and ground state.", "A distortion to a lower symmetry strains the crystal by up to 1.9% and shifts atoms by up to 0.05 Å, which is averaged out in the structure that is given."]}, "run_times": {"this_calculation": ["r²SCAN single point with force-theorem magnetic anisotropy, stopped by an error (24 atoms, 54 k-points, spin-polarised): 79 s on 16 vCPUs (Intel Xeon).", "r²SCAN single point (24 atoms, 54 k-points, spin-polarised): 49 s on 16 vCPUs (Intel Xeon).", "pymatgen, Ewald sums of magnetic dipoles: 1 s on 4 vCPUs (AMD EPYC).", "Together these used 34 vCPU-minutes."]}}